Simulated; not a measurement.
{"material": "amorphous SiO₂/largely crystalline HfO₂ with an oxide layer of 50% Ca and 50% Mg, at 10.9×10¹⁴ cations/cm²", "family": "thinner and thicker dipole layers between amorphous silica and largely crystalline hafnia", "design": {"dopant": "Ca", "codopant": "Mg", "share": 50, "cations": 12}, "added_cations_1e14_per_cm2": {"Ca": 5.44, "Mg": 5.44}, "method": "Learned potentials made this structure. NEP89 quenched the two films, and PET-MAD relaxed them, and then, with every mass set to 25 u, melted the middle of the stack at 5000 K, held it at 3200 K for 4.5 ps, cooled it to 1400 K in 9 ps and then to 100 K, and relaxed it. r²SCAN at 500 eV (PAW, Γ point, dipole correction) then relaxed it for up to 12 steps, towards 0.12 eV/Å. Atoms tagged 0 stayed where the potentials put them, and those tagged 2 moved as one body. The undoped stacks' and crystalline oxides' values were calculated beforehand in the DFT code, with the same PAW files. A threshold shift is the vacuum step of a blank, which is the same stack with a layer of HfO₂, less this stack's. The blank's layer has as many cations as this one. What HSE06 adds to the blank is taken from a blank with eight. No cell was tested for whether bonds still join the silica to the hafnia.", "check_against_measurements": "At this dose the method failed its check. With La, Al and Y, mean shifts from the blank were 0.37 V off, where predicting no shift gives 0.29, though the three came out in the measured order. From the stack with no layer, which wasn't the check's zero, they were 0.20 V off. The measured values were interpolated or scaled from other doses, and the other elements and quantities are unchecked at this one. No measured shift was compared for Ca. Measured with Mg alone, in other stacks: −0.2 V (Ritzenthaler et al., ICICDT 2015) and −0.5 V (Sato et al., VLSI Symposium 2008), both at unknown doses.", "limits": "There is no silicon channel, gate metal or fixed charge, and the layer was put at the interface by hand. The potentials have no explicit long-range electrostatics. PET-MAD's energies favour large dipoles more than r²SCAN's do, so it probably exaggerates differences between layers. The slab's free faces can set its gap. The melt's height is fixed by an assumed volume for each oxide, which the added thickness mostly repeats.", "note": "This is one small glass. Its step scatters from glass to glass by 0.6 to 1.2 V, depending on the layer, so only the mean of many is a prediction. A state's shares are as the DFT code divides it among the atoms, and another division would give other shares.", "zero_of_the_shifts": "The blank only adds HfO₂ to HfO₂, which should shift nothing, yet its vacuum step lies 0.41 ± 0.05 V from that of the stack with no layer, for an unknown cause. So the zero of these shifts is unsure by about that much, and those from the blank were mostly more negative than the measured ones.", "threshold_shift_of_all_cells_V": {"mean": -1.0, "standard_error": 0.08, "cells": 127, "mean_from_the_stack_with_no_layer": -0.579}, "r2SCAN": {"vacuum_step_hafnia_less_silica_eV": -3.668, "slab_gap_eV": 2.527, "highest_filled_state_shares": {"O": 0.95, "Si": 0.04, "Hf": 0.0, "Mg": 0.0, "Ca": 0.01}, "lowest_empty_state_shares": {"O": 0.4, "Si": 0.0, "Hf": 0.6, "Mg": 0.0, "Ca": 0.0}, "threshold_shift_V": 1.859, "largest_force_left_eV_per_angstrom": 0.105, "dopants": {"Ca": {"effective_coordination_number": 4.7, "oxygen_bond_angstrom": 2.317, "share_of_its_oxygens_on_Si": 0.65, "share_of_its_oxygens_on_Hf": 0.3}, "Mg": {"effective_coordination_number": 4.35, "oxygen_bond_angstrom": 2.043, "share_of_its_oxygens_on_Si": 0.52, "share_of_its_oxygens_on_Hf": 0.52}}, "Si_O_Si_bridges": 41, "oxygens_on_one_Si": 15, "O_O_bonds": 0}, "structure_from_the_learned_potentials": {"cell_angstrom": [10.5, 10.5, 29.0], "elements": "O Si Si Si O O O Si O O O Si Si O Si O Si Si Si O Si O O Si O O O Si Si O O O O O Si O O Si O O Si O O O O Si O O Si O O O O Si O Si O O O Si Si O O Si O O O O O O O O Hf O O Hf O O O O Hf O O Hf Hf O Hf O O O Hf O Hf O O O O O Hf O Hf O O O Hf O O Hf O O Hf Hf O O Hf O O O O Hf Hf O O O O Hf O Hf O O Hf O O O Hf O O O Hf O Hf O O Hf O Mg Ca O Ca O Mg Mg Mg Ca O O O Ca O O Mg Mg O Ca O O O Ca", "tags": "111000111110010001101110010110011100010110000011001010110000011100100001212122111212211222111112212121112212111121222211221111222212112222221121111111111111111111111111", "positions_angstrom": [[10.194, 4.072, 14.493], [5.457, 4.446, 12.389], [6.613, 7.12, 9.024], [1.159, 3.825, 5.822], [6.919, 7.622, 5.838], [6.469, 1.469, 6.059], [10.319, 3.853, 9.581], [9.46, 3.218, 10.799], [8.404, 7.328, 11.577], [6.556, 8.798, 12.845], [3.801, 1.107, 10.739], [8.874, 3.632, 6.148], [10.361, 4.846, 8.323], [5.352, 1.134, 12.915], [3.841, 4.795, 5.626], [1.033, 4.197, 7.409], [7.846, 0.888, 6.737], [7.966, 0.804, 9.963], [3.291, 10.148, 10.064], [4.77, 3.497, 5.227], [7.886, 5.827, 11.256], [9.732, 0.864, 9.82], [4.14, 7.096, 14.767], [8.081, 8.376, 6.722], [1.217, 0.791, 8.059], [9.042, 4.71, 11.496], [1.856, 8.238, 7.24], [3.977, 8.589, 15.467], [0.421, 0.022, 9.22], [8.982, 2.022, 6.441], [10.392, 9.069, 8.692], [5.546, 3.164, 11.427], [6.193, 7.962, 10.378], [6.756, 5.426, 12.351], [2.26, 1.358, 6.956], [3.602, 4.779, 7.225], [3.718, 9.927, 8.449], [5.32, 1.53, 11.366], [2.317, 4.683, 5.034], [8.116, 2.397, 10.575], [10.358, 5.217, 15.574], [7.567, 8.204, 8.281], [1.594, 2.268, 5.808], [10.159, 4.002, 5.196], [4.715, 6.122, 5.304], [6.066, 3.047, 6.11], [4.346, 5.462, 11.718], [8.144, 9.891, 10.9], [0.318, 7.854, 7.715], [0.245, 6.421, 8.489], [1.639, 0.002, 10.347], [8.157, 9.908, 6.181], [1.884, 5.659, 10.883], [4.162, 3.597, 8.168], [0.002, 2.624, 11.883], [7.339, 8.617, 11.46], [7.372, 3.883, 5.586], [3.384, 2.216, 7.769], [7.768, 0.681, 8.322], [3.17, 9.232, 7.073], [5.41, 7.195, 6.314], [3.766, 4.014, 9.646], [7.347, 5.81, 9.701], [3.086, 4.648, 10.988], [5.585, 6.609, 7.829], [2.811, 0.039, 6.18], [2.669, 3.465, 12.052], [9.612, 7.793, 6.594], [8.996, 4.578, 7.47], [4.389, 8.449, 6.382], [5.712, 3.369, 7.682], [3.587, 8.911, 10.953], [4.185, 0.018, 23.538], [8.157, 1.62, 15.386], [5.657, 0.019, 22.153], [3.049, 10.316, 19.803], [2.892, 8.776, 23.91], [8.177, 7.018, 21.958], [2.44, 8.49, 16.087], [7.39, 8.781, 20.185], [0.452, 1.608, 18.76], [8.181, 3.518, 21.96], [9.527, 7.206, 18.264], [4.185, 3.519, 23.54], [6.769, 5.272, 22.444], [4.694, 0.424, 18.958], [0.478, 5.373, 18.376], [5.652, 7.02, 22.15], [0.086, 1.768, 23.961], [0.086, 8.77, 23.963], [5.665, 1.758, 17.892], [9.314, 2.305, 17.773], [8.294, 3.371, 19.772], [4.197, 5.452, 19.809], [1.654, 5.302, 20.292], [2.932, 0.02, 21.952], [5.333, 8.768, 23.966], [1.738, 8.742, 20.325], [9.437, 3.518, 23.541], [5.073, 4.164, 13.923], [1.519, 5.273, 22.439], [9.62, 1.822, 20.278], [5.126, 1.64, 16.093], [6.292, 0.841, 10.312], [1.522, 1.771, 22.437], [0.401, 7.022, 22.148], [4.213, 8.518, 19.463], [6.772, 1.769, 22.446], [4.462, 3.214, 18.713], [1.36, 3.499, 18.471], [8.828, 0.255, 16.631], [8.169, 6.831, 19.784], [5.657, 3.52, 22.153], [6.983, 5.165, 20.262], [1.521, 8.771, 22.436], [0.406, 0.021, 22.147], [0.084, 5.27, 23.963], [5.33, 5.27, 23.966], [4.403, 5.49, 16.949], [2.904, 3.669, 19.847], [9.435, 7.02, 23.54], [8.183, 0.013, 21.96], [2.034, 1.777, 20.303], [0.134, 0.011, 15.855], [9.468, 4.903, 16.956], [8.213, 0.164, 19.854], [2.93, 3.521, 21.956], [9.44, 0.017, 23.539], [8.143, 5.272, 23.914], [8.146, 1.771, 23.915], [8.269, 6.987, 16.505], [2.89, 5.275, 23.91], [6.829, 6.889, 18.275], [9.461, 5.066, 19.724], [6.77, 8.77, 22.443], [2.925, 7.029, 21.954], [0.404, 3.522, 22.148], [2.893, 1.772, 23.909], [4.182, 7.021, 23.539], [5.334, 1.769, 23.966], [2.965, 7.082, 19.889], [1.858, 0.216, 18.281], [8.143, 8.769, 23.916], [5.611, 5.099, 18.393], [1.314, 5.3, 16.261], [1.868, 1.675, 11.736], [0.783, 8.835, 17.613], [7.119, 5.476, 15.932], [0.666, 4.838, 12.468], [8.089, 8.941, 16.127], [5.75, 9.072, 18.321], [2.809, 6.478, 16.382], [1.879, 10.17, 14.83], [3.858, 2.209, 14.181], [9.8, 6.696, 15.196], [5.182, 8.877, 16.482], [9.738, 10.292, 18.593], [10.152, 1.842, 14.014], [7.0, 1.8, 20.281], [1.878, 6.844, 18.217], [8.152, 3.473, 16.376], [5.338, 5.579, 15.203], [7.153, 0.234, 18.078], [6.153, 10.363, 14.508], [3.839, 9.756, 14.37], [6.98, 3.51, 18.077], [1.773, 1.206, 13.679], [4.545, 7.742, 12.374]]}, "structure_after_r2SCAN": {"cell_angstrom": [10.5, 10.5, 29.0], "elements": "O Si Si Si O O O Si O O O Si Si O Si O Si Si Si O Si O O Si O O O Si Si O O O O O Si O O Si O O Si O O O O Si O O Si O O O O Si O Si O O O Si Si O O Si O O O O O O O O Hf O O Hf O O O O Hf O O Hf Hf O Hf O O O Hf O Hf O O O O O Hf O Hf O O O Hf O O Hf O O Hf Hf O O Hf O O O O Hf Hf O O O O Hf O Hf O O Hf O O O Hf O O O Hf O Hf O O Hf O Mg Ca O Ca O Mg Mg Mg Ca O O O Ca O O Mg Mg O Ca O O O Ca", "tags": "111000111110010001101110010110011100010110000011001010110000011100100001212122111212211222111112212121112212111121222211221111222212112222221121111111111111111111111111", "positions_angstrom": [[10.349, 3.522, 14.516], [5.517, 4.354, 12.293], [6.65, 7.074, 8.991], [1.159, 3.825, 5.822], [6.919, 7.622, 5.838], [6.469, 1.469, 6.059], [10.325, 3.826, 9.563], [9.507, 3.109, 10.756], [8.496, 7.234, 11.539], [6.697, 8.742, 12.791], [3.825, 1.078, 10.674], [8.874, 3.632, 6.148], [10.361, 4.846, 8.323], [5.31, 1.112, 12.862], [3.841, 4.795, 5.626], [1.033, 4.197, 7.409], [7.846, 0.888, 6.737], [8.0, 0.744, 9.947], [3.305, 10.104, 10.042], [4.77, 3.497, 5.227], [7.948, 5.742, 11.204], [9.763, 0.878, 9.804], [4.502, 6.755, 14.671], [8.081, 8.376, 6.722], [1.217, 0.791, 8.059], [9.064, 4.598, 11.498], [1.856, 8.238, 7.24], [4.284, 8.251, 15.318], [0.439, 0.008, 9.206], [8.982, 2.022, 6.441], [10.392, 9.069, 8.692], [5.599, 3.1, 11.297], [6.255, 7.885, 10.379], [6.794, 5.373, 12.293], [2.26, 1.358, 6.956], [3.602, 4.779, 7.225], [3.718, 9.927, 8.449], [5.336, 1.473, 11.304], [2.317, 4.683, 5.034], [8.13, 2.314, 10.618], [10.767, 4.691, 15.496], [7.567, 8.204, 8.281], [1.594, 2.268, 5.808], [10.159, 4.002, 5.196], [4.715, 6.122, 5.304], [6.066, 3.047, 6.11], [4.387, 5.392, 11.707], [8.254, 9.8, 10.83], [0.318, 7.854, 7.715], [0.245, 6.421, 8.489], [1.658, -0.046, 10.33], [8.157, 9.908, 6.181], [1.881, 5.616, 10.976], [4.162, 3.597, 8.168], [0.09, 2.53, 11.816], [7.45, 8.533, 11.399], [7.372, 3.883, 5.586], [3.384, 2.216, 7.769], [7.768, 0.681, 8.322], [3.17, 9.232, 7.073], [5.41, 7.195, 6.314], [3.723, 3.997, 9.648], [7.404, 5.759, 9.655], [3.093, 4.61, 11.014], [5.585, 6.609, 7.829], [2.811, 0.039, 6.18], [2.725, 3.416, 12.096], [9.612, 7.793, 6.594], [8.996, 4.578, 7.47], [4.389, 8.449, 6.382], [5.712, 3.369, 7.682], [3.622, 8.882, 10.942], [4.616, -0.484, 23.361], [8.385, 1.161, 15.287], [6.089, -0.482, 21.976], [3.435, 9.839, 19.613], [3.324, 8.274, 23.733], [8.609, 6.516, 21.781], [2.777, 8.085, 15.968], [7.792, 8.289, 20.019], [0.831, 1.13, 18.604], [8.612, 3.017, 21.782], [9.972, 6.733, 18.159], [4.616, 3.017, 23.363], [7.201, 4.77, 22.267], [5.069, -0.001, 18.81], [0.89, 4.897, 18.265], [6.084, 6.518, 21.973], [0.517, 1.267, 23.784], [0.517, 8.268, 23.786], [6.01, 1.321, 17.674], [9.648, 1.925, 17.733], [8.714, 2.856, 19.525], [4.584, 4.963, 19.691], [2.057, 4.82, 20.126], [3.363, -0.482, 21.775], [5.764, 8.266, 23.789], [2.148, 8.243, 20.164], [9.868, 3.017, 23.364], [5.217, 3.974, 13.822], [1.95, 4.772, 22.262], [10.038, 1.301, 20.142], [5.284, 1.331, 15.953], [6.338, 0.704, 10.35], [1.954, 1.269, 22.26], [0.832, 6.52, 21.971], [4.61, 8.045, 19.244], [7.204, 1.267, 22.269], [4.854, 2.76, 18.559], [1.759, 3.008, 18.32], [9.147, -0.243, 16.448], [8.58, 6.331, 19.612], [6.088, 3.018, 21.976], [7.381, 4.672, 20.088], [1.953, 8.27, 22.259], [0.838, -0.481, 21.97], [0.515, 4.769, 23.786], [5.762, 4.768, 23.789], [4.845, 5.143, 16.834], [3.299, 3.177, 19.678], [9.866, 6.518, 23.363], [8.614, -0.489, 21.783], [2.428, 1.279, 20.135], [0.457, -0.382, 15.686], [9.861, 4.481, 16.877], [8.59, -0.323, 19.668], [3.361, 3.02, 21.779], [9.871, -0.485, 23.362], [8.575, 4.77, 23.737], [8.577, 1.27, 23.738], [8.721, 6.474, 16.362], [3.321, 4.773, 23.732], [7.289, 6.354, 18.076], [9.86, 4.565, 19.59], [7.202, 8.268, 22.266], [3.357, 6.527, 21.777], [0.836, 3.02, 21.971], [3.325, 1.27, 23.732], [4.613, 6.519, 23.362], [5.765, 1.267, 23.789], [3.375, 6.61, 19.694], [2.224, -0.273, 18.117], [8.575, 8.267, 23.739], [5.996, 4.619, 18.277], [1.753, 4.728, 16.112], [1.987, 1.628, 11.636], [1.123, 8.37, 17.411], [7.583, 5.025, 15.673], [0.645, 4.741, 12.478], [8.549, 8.41, 16.029], [6.112, 8.668, 18.099], [3.196, 6.046, 16.194], [2.168, 9.871, 14.601], [3.863, 2.197, 14.126], [10.298, 6.182, 15.044], [5.503, 8.663, 16.277], [10.093, 9.845, 18.376], [10.296, 1.409, 13.769], [7.414, 1.318, 20.108], [2.273, 6.365, 18.041], [8.524, 3.084, 16.114], [5.776, 5.311, 15.056], [7.508, -0.226, 17.9], [6.231, 10.308, 14.324], [4.048, 9.343, 14.156], [7.335, 3.048, 17.854], [1.948, 0.972, 13.545], [4.673, 7.68, 12.275]]}, "run_times": ["melt and quench of 2 cells with the learned potential PET-MAD, 64 runs (168 atoms): 3,122 to 6,261 s each on 4 vCPUs (AMD EPYC, Intel Xeon).", "r²SCAN relaxation, 127 runs (168 atoms): 114 to 1,164 s each on 16 vCPUs (AMD EPYC, Intel Xeon).", "HSE06 single point, 4 runs (168 atoms): 612 to 856 s each on 16 vCPUs (AMD EPYC, Intel Xeon)."]}